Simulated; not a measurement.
{"material": "amorphous Ti₄₈Al₄₀Hf₁₂ oxide", "nominal_atomic_percent": {"Al": 14.29, "Hf": 4.29, "O": 64.29, "Ti": 17.14}, "how_its_cells_were_made": "The learned potential PET-MAD-S 1.6 cooled 6 melts of about 98 atoms (starting temperature 2900 to 3600 K) at 64 to 80 K/ps, with its pressure corrected to DFT's, to 45% of their starting temperature, and then to 300 K in a few ps. VASP, in r²SCAN+rVV10 without spin, then relaxed each glass's atoms and volume at 0 K. Springs kept the hot anions from pairing. So fast a quench leaves more disorder than a real glass has, and the composition may really crystallise or unmix.", "cell": "Number 4 of 6. One cell's values scatter about the glass's.", "atoms_in_the_cell": {"Al": 14, "Hf": 4, "O": 63, "Ti": 17}, "structure": {"method": "A learned potential's quench, last relaxed in r²SCAN+rVV10 by our DFT code.", "cubic_cell_side_angstrom": 10.367, "positions_angstrom": {"Al": [[6.65, 8.66, 9.18], [6.98, 3.2, 2.7], [5.45, 8.3, 1.05], [5.28, 1.01, 0.93], [1.76, 5.47, 7.74], [7.9, 8.09, 6.44], [1.5, 5.31, 2.16], [8.92, 8.31, 0.74], [8.61, 5.51, 1.68], [10.34, 3.19, 0.73], [1.23, 8.44, 2.63], [3.8, 9.37, 8.59], [2.52, 3.54, 4.77], [8.48, 8.04, 3.52]], "Hf": [[6.11, 3.92, 6.02], [2.73, 6.46, 5.1], [2.3, 0.95, 2.29], [9.37, 3.47, 7.46]], "O": [[2.68, 0.83, 5.63], [6.49, 1.81, 5.97], [8.38, 4.53, 9.02], [3.23, 5.46, 8.79], [4.77, 5.64, 5.14], [9.79, 8.14, 2.34], [2.42, 4.7, 6.21], [5.23, 3.91, 10.33], [2.57, 8.27, 9.56], [5.61, 2.33, 2.11], [5.12, 9.29, 9.77], [1.82, 6.99, 1.7], [2.61, 4.59, 1.01], [4.47, 6.94, 0.44], [0.17, 0.75, 9.53], [10.02, 8.4, 9.67], [9.14, 8.11, 5.1], [5.44, 7.6, 2.76], [4.9, 0.38, 7.55], [0.78, 3.28, 9.57], [7.4, 9.86, 6.32], [4.83, 4.97, 2.57], [0.05, 5.12, 7.48], [4.2, 8.02, 7.51], [2.44, 0.17, 8.75], [3.54, 1.54, 0.83], [8.28, 1.98, 8.29], [10.21, 4.65, 1.82], [8.75, 2.5, 0.38], [0.76, 0.38, 3.8], [8.96, 6.49, 0.31], [5.2, 9.89, 1.86], [1.31, 9.72, 1.25], [6.52, 1.47, 10.06], [2.87, 9.44, 3.08], [2.14, 5.06, 3.76], [6.69, 4.28, 4.06], [0.6, 2.05, 1.91], [7.54, 9.53, 3.59], [0.65, 2.11, 7.16], [0.64, 9.65, 6.7], [6.78, 7.63, 7.79], [5.44, 5.28, 7.46], [1.26, 7.72, 4.36], [4.1, 8.0, 4.99], [7.11, 8.12, 0.42], [0.79, 2.83, 4.69], [6.02, 3.01, 8.07], [5.26, 0.23, 4.52], [8.16, 2.06, 3.31], [7.66, 10.01, 8.76], [7.42, 4.27, 1.35], [9.29, 1.04, 5.25], [9.35, 7.45, 7.38], [6.74, 7.17, 5.32], [4.22, 2.97, 5.51], [8.07, 4.04, 6.21], [1.0, 6.15, 9.4], [1.75, 7.03, 6.8], [8.7, 10.09, 0.97], [3.05, 2.67, 3.17], [7.86, 6.46, 2.97], [3.25, 2.76, 8.34]], "Ti": [[4.08, 3.61, 1.75], [2.84, 6.57, 10.36], [7.5, 0.48, 4.78], [5.33, 7.0, 6.65], [4.48, 4.05, 8.69], [5.98, 6.05, 3.71], [9.69, 6.36, 8.94], [1.12, 9.48, 9.83], [0.34, 8.01, 6.1], [1.66, 1.92, 8.71], [8.69, 0.76, 9.97], [4.43, 1.17, 5.88], [0.83, 0.81, 5.75], [7.18, 3.36, 9.89], [10.01, 1.9, 3.61], [4.59, 9.12, 3.63], [6.72, 1.04, 7.77]]}}, "density": {"method": "The volume that VASP's r²SCAN+rVV10 gave after the learned potential's quench.", "known_error": "It was 4% from the measured density (root mean square) in 45 oxide glasses and dense films.", "g_per_cm3": 4.34}, "thermal_conductivity": {"method": "Calculated by the harmonic theory of Allen and Feldman, in r²SCAN+rVV10 without spin, by our plane-wave PAW DFT code. That relaxed the cell's atoms again at its volume, to 0.003 eV/Å, and found its force constants by perturbation theory, at 500 eV and Γ. They were interpolated to 4×4×4 wavevectors, with the long-ranged forces of the Born charges. A mode's diffusivity sums its couplings to the others by the heat flux, and we gave that sum's delta function a Gaussian's standard deviation of 1.4 meV, which is four spacings of the lower half of the modes. The modes have Bose–Einstein statistics, and the structure is frozen at every temperature. Anharmonicity, the long free paths of sound waves, any electrons' heat and a film's interfaces are left out.", "known_error": "It usually reads low, and it failed its check on films. For about 55 bulk oxide glasses at room temperature, it gave a median 0.8 of the measured value, and 0.65 to 1.1 for eight in ten. About a quarter of those were measured as diffusivities, which we multiplied by our own heat capacities. For 19 oxide and nitride films the median was 0.8 too, but that range was 0.5 to 1.6, and it predicted the changes between one laboratory's films no better than assuming none. In–Zn and In–Ga–Zn oxides read 0.45 to 0.75, and no oxide of Hf or Zr could be checked. Other temperatures are nearly unchecked, and the cold values can be much lower still, as Si₃N₄'s was at 100 K.", "at_300_k_w_per_m_k": 1.14, "along_x_y_and_z_at_300_k_w_per_m_k": [1.26, 1.08, 1.1], "by_temperature_w_per_m_k": {"100 K": 0.473, "150 K": 0.721, "200 K": 0.908, "250 K": 1.04, "300 K": 1.14, "400 K": 1.27, "500 K": 1.35, "600 K": 1.39}}, "dielectric_response": {"method": "Perturbation theory in r²SCAN+rVV10 by our DFT code, on a shifted 2×2×2 mesh, with the ions' part from the harmonic modes at Γ. One soft mode can dominate that part in a cell.", "known_error": "These weren't themselves checked against measurements. In 356 oxide cells both constants were a median 2% above those of a method in VASP, whose static constant erred by about 25% against measured oxides. That one was 1.6 to 1.8 times too high for five of nine films with much La or Zr, and only 0.4 to 0.6 of the four highest measured constants, those of Nb₂O₅, SrTa₂O₆, LaLuO₃ and a bismuth borate.", "electronic_dielectric_constant": 4.27, "static_dielectric_constant": 18.1, "mean_born_charges_e": {"Al": 3.16, "Hf": 4.83, "O": -2.29, "Ti": 4.74}}, "run_times": ["r²SCAN+rVV10 relaxation, perturbation theory with a field and Allen–Feldman sums in our DFT code (98 atoms): 428 s on 16 vCPUs (AMD EPYC)."]}